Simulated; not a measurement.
{"series": "recombinative desorption, as the site changes (reaction: CH₃* + H* → CH₄(g); crystal: 4H-SiC; face: (000-1) with bilayer steps; cover of the other sites: H)", "what_changes": "the site", "about": "These values are gathered from the members' own records, and the series may have further members that aren't given here. A pair of members is compared in the methods that have both. The methods disagree on it if two put it in opposite orders, each by more than any stated margin, and it's otherwise too close to tell if one is within that margin. Signs are counted likewise. A percentage is null where the mean size is within the margin. Agreement between methods doesn't show that they're right.", "quantities": [{"quantity": "the barrier from the lowest earlier minimum on the surface to the saddle, in eV", "methods_and_checks": [{"for": ["at an atom of a step's edge and a top atom bonded to it (Si–CH₃ and C–H)"], "about": "Plane-wave PAW DFT on slabs in the DFT code, with no zero-point terms. A learned potential proposed the structures, r²SCAN+rVV10 converged them, and any other method is a single point on those. This sort of step missed our check against measurements. Against 6 measured barriers to the desorption of H₂ from Si, Ge and diamond, and of HCl and HBr from Ge, with zero-point terms added and the lowest of our mechanisms for each, r²SCAN+rVV10 was off by 0.33 eV on average (15% of their mean size), and too high in 4. On the same structures the error was 0.34 eV (15%) in HSE06-D3(BJ), 0.43 eV (19%) in rev-vdW-DF2, 0.49 eV (21%) in RPBE. Of 8 differences over 0.3 eV between those cases, r²SCAN+rVV10 had the right sign in 8, and was off by 0.63 eV (39%) on average. Most of the references rest on desorption peaks with an assumed prefactor, and are uncertain by about 15%. The largest misses, on diamond, are each for one mechanism. RPBE has no dispersion term, so can put a state that dispersion binds, as it does a large adsorbed molecule, far too high. The methods' agreement is therefore also counted without it."}, {"for": ["at an atom of a step's edge and the lower terrace's nearest (Si–CH₃ and C–H)", "at two neighbouring atoms of a step's edge (Si–CH₃ and Si–H)"], "about": "Plane-wave PAW DFT on slabs in the DFT code, with no zero-point terms. A learned potential proposed the structures, r²SCAN+rVV10 converged them, and any other method is a single point on those. This sort of step missed our check against measurements. Against 6 measured barriers to the desorption of H₂ from Si, Ge and diamond, and of HCl and HBr from Ge, with zero-point terms added and the lowest of our mechanisms for each, r²SCAN+rVV10 was off by 0.33 eV on average (15% of their mean size), and too high in 4. On the same structures the error was 0.34 eV (15%) in HSE06-D3(BJ), 0.43 eV (19%) in rev-vdW-DF2, 0.49 eV (21%) in RPBE. Of 8 differences over 0.3 eV between those cases, r²SCAN+rVV10 had the right sign in 8, and was off by 0.63 eV (39%) on average. Most of the references rest on desorption peaks with an assumed prefactor, and are uncertain by about 15%. The largest misses, on diamond, are each for one mechanism. RPBE has no dispersion term, so can put a state that dispersion binds, as it does a large adsorbed molecule, far too high. The methods' agreement is therefore also counted without it. A value “on a cluster” is a hybrid's on the slab, corrected to the named method on a cluster that is cut from it, and so isn't independent of that hybrid's."}], "members": [{"member": "at an atom of a step's edge and a top atom bonded to it (Si–CH₃ and C–H)", "r²SCAN+rVV10": 3.38, "HSE06-D3(BJ)": 3.42, "rev-vdW-DF2": 3.28, "RPBE": 3.25, "ωB97M-V": 3.61}, {"member": "at an atom of a step's edge and the lower terrace's nearest (Si–CH₃ and C–H)", "note": "Its own record lists a doubt.", "r²SCAN+rVV10": 3.25, "HSE06-D3(BJ)": 3.3, "rev-vdW-DF2": 3.09, "RPBE": 3.1, "ωB97M-V on a cluster": 3.45}, {"member": "at two neighbouring atoms of a step's edge (Si–CH₃ and Si–H)", "note": "Its own record lists a doubt.", "r²SCAN+rVV10": 3.53, "CCSD(T) on a cluster": 3.87, "HSE06-D3(BJ)": 3.59, "rev-vdW-DF2": 3.27, "RPBE": 3.26, "ωB97M-V": 3.81}], "agreement": {"margin": 0.03, "all methods but RPBE and ωB97M-V on a cluster and CCSD(T) on a cluster": {"on_each_member's_sign": {"agree": 3, "disagree": 0}, "on_each_pair's_order": {"agree": 2, "disagree": 0, "too_close_to_tell": 1}}, "all methods": {"on_each_member's_sign": {"agree": 3, "disagree": 0}, "on_each_pair's_order": {"agree": 2, "disagree": 0, "too_close_to_tell": 1}}, "HSE06-D3(BJ) against r²SCAN+rVV10": {"on_each_member's_sign": {"agree": 3, "disagree": 0}, "on_each_pair's_order": {"agree": 3, "disagree": 0}, "mean_difference": 0.05, "mean_absolute_difference_as_percent_of_the_mean_size": 1.5, "mean_absolute_difference_in_changes_between_members_as_percent_of_their_mean_size": 7.1}, "rev-vdW-DF2 against r²SCAN+rVV10": {"on_each_member's_sign": {"agree": 3, "disagree": 0}, "on_each_pair's_order": {"agree": 2, "disagree": 0, "too_close_to_tell": 1}, "mean_difference": -0.173, "mean_absolute_difference_as_percent_of_the_mean_size": 5.1, "mean_absolute_difference_in_changes_between_members_as_percent_of_their_mean_size": 57.1}, "ωB97M-V against r²SCAN+rVV10": {"on_each_member's_sign": {"agree": 2, "disagree": 0}, "on_each_pair's_order": {"agree": 1, "disagree": 0}, "mean_difference": 0.255, "mean_absolute_difference_as_percent_of_the_mean_size": 7.4, "mean_absolute_difference_in_changes_between_members_as_percent_of_their_mean_size": 33.3}, "RPBE against r²SCAN+rVV10": {"on_each_member's_sign": {"agree": 3, "disagree": 0}, "on_each_pair's_order": {"agree": 2, "disagree": 0, "too_close_to_tell": 1}, "mean_difference": -0.183, "mean_absolute_difference_as_percent_of_the_mean_size": 5.4, "mean_absolute_difference_in_changes_between_members_as_percent_of_their_mean_size": 50.0}}}, {"quantity": "the largest rise on the whole way from the reactants to the products, any desorption included, in eV", "methods_and_checks": [{"for": ["at an atom of a step's edge and a top atom bonded to it (Si–CH₃ and C–H)"], "about": "Plane-wave PAW DFT on slabs in the DFT code, with no zero-point terms. A learned potential proposed the structures, r²SCAN+rVV10 converged them, and any other method is a single point on those. This sort of step missed our check against measurements. Against 6 measured barriers to the desorption of H₂ from Si, Ge and diamond, and of HCl and HBr from Ge, with zero-point terms added and the lowest of our mechanisms for each, r²SCAN+rVV10 was off by 0.33 eV on average (15% of their mean size), and too high in 4. On the same structures the error was 0.34 eV (15%) in HSE06-D3(BJ), 0.43 eV (19%) in rev-vdW-DF2, 0.49 eV (21%) in RPBE. Of 8 differences over 0.3 eV between those cases, r²SCAN+rVV10 had the right sign in 8, and was off by 0.63 eV (39%) on average. Most of the references rest on desorption peaks with an assumed prefactor, and are uncertain by about 15%. The largest misses, on diamond, are each for one mechanism. RPBE has no dispersion term, so can put a state that dispersion binds, as it does a large adsorbed molecule, far too high. The methods' agreement is therefore also counted without it."}, {"for": ["at an atom of a step's edge and the lower terrace's nearest (Si–CH₃ and C–H)", "at two neighbouring atoms of a step's edge (Si–CH₃ and Si–H)"], "about": "Plane-wave PAW DFT on slabs in the DFT code, with no zero-point terms. A learned potential proposed the structures, r²SCAN+rVV10 converged them, and any other method is a single point on those. This sort of step missed our check against measurements. Against 6 measured barriers to the desorption of H₂ from Si, Ge and diamond, and of HCl and HBr from Ge, with zero-point terms added and the lowest of our mechanisms for each, r²SCAN+rVV10 was off by 0.33 eV on average (15% of their mean size), and too high in 4. On the same structures the error was 0.34 eV (15%) in HSE06-D3(BJ), 0.43 eV (19%) in rev-vdW-DF2, 0.49 eV (21%) in RPBE. Of 8 differences over 0.3 eV between those cases, r²SCAN+rVV10 had the right sign in 8, and was off by 0.63 eV (39%) on average. Most of the references rest on desorption peaks with an assumed prefactor, and are uncertain by about 15%. The largest misses, on diamond, are each for one mechanism. RPBE has no dispersion term, so can put a state that dispersion binds, as it does a large adsorbed molecule, far too high. The methods' agreement is therefore also counted without it. A value “on a cluster” is a hybrid's on the slab, corrected to the named method on a cluster that is cut from it, and so isn't independent of that hybrid's."}], "members": [{"member": "at an atom of a step's edge and a top atom bonded to it (Si–CH₃ and C–H)", "r²SCAN+rVV10": 3.38, "HSE06-D3(BJ)": 3.42, "rev-vdW-DF2": 3.28, "RPBE": 3.25, "ωB97M-V": 3.61}, {"member": "at an atom of a step's edge and the lower terrace's nearest (Si–CH₃ and C–H)", "note": "Its own record lists a doubt.", "r²SCAN+rVV10": 3.25, "HSE06-D3(BJ)": 3.44, "rev-vdW-DF2": 3.13, "RPBE": 3.1, "ωB97M-V on a cluster": 3.45}, {"member": "at two neighbouring atoms of a step's edge (Si–CH₃ and Si–H)", "note": "Its own record lists a doubt.", "r²SCAN+rVV10": 3.53, "CCSD(T) on a cluster": 3.87, "HSE06-D3(BJ)": 3.59, "rev-vdW-DF2": 3.27, "RPBE": 3.26, "ωB97M-V": 3.81}], "agreement": {"margin": 0.03, "all methods but RPBE and ωB97M-V on a cluster and CCSD(T) on a cluster": {"on_each_member's_sign": {"agree": 3, "disagree": 0}, "on_each_pair's_order": {"agree": 1, "disagree": 0, "too_close_to_tell": 2}}, "all methods": {"on_each_member's_sign": {"agree": 3, "disagree": 0}, "on_each_pair's_order": {"agree": 1, "disagree": 0, "too_close_to_tell": 2}}, "HSE06-D3(BJ) against r²SCAN+rVV10": {"on_each_member's_sign": {"agree": 3, "disagree": 0}, "on_each_pair's_order": {"agree": 2, "disagree": 0, "too_close_to_tell": 1}, "mean_difference": 0.0967, "mean_absolute_difference_as_percent_of_the_mean_size": 2.9, "mean_absolute_difference_in_changes_between_members_as_percent_of_their_mean_size": 53.6}, "rev-vdW-DF2 against r²SCAN+rVV10": {"on_each_member's_sign": {"agree": 3, "disagree": 0}, "on_each_pair's_order": {"agree": 2, "disagree": 0, "too_close_to_tell": 1}, "mean_difference": -0.16, "mean_absolute_difference_as_percent_of_the_mean_size": 4.7, "mean_absolute_difference_in_changes_between_members_as_percent_of_their_mean_size": 57.1}, "ωB97M-V against r²SCAN+rVV10": {"on_each_member's_sign": {"agree": 2, "disagree": 0}, "on_each_pair's_order": {"agree": 1, "disagree": 0}, "mean_difference": 0.255, "mean_absolute_difference_as_percent_of_the_mean_size": 7.4, "mean_absolute_difference_in_changes_between_members_as_percent_of_their_mean_size": 33.3}, "RPBE against r²SCAN+rVV10": {"on_each_member's_sign": {"agree": 3, "disagree": 0}, "on_each_pair's_order": {"agree": 2, "disagree": 0, "too_close_to_tell": 1}, "mean_difference": -0.183, "mean_absolute_difference_as_percent_of_the_mean_size": 5.4, "mean_absolute_difference_in_changes_between_members_as_percent_of_their_mean_size": 50.0}}}, {"quantity": "the reaction energy, in eV", "methods_and_checks": [{"for": ["at an atom of a step's edge and a top atom bonded to it (Si–CH₃ and C–H)"], "about": "Plane-wave PAW DFT on slabs in the DFT code, with no zero-point terms. A learned potential proposed the structures, r²SCAN+rVV10 converged them, and any other method is a single point on those. This sort of step missed our check against measurements. Against 6 measured barriers to the desorption of H₂ from Si, Ge and diamond, and of HCl and HBr from Ge, with zero-point terms added and the lowest of our mechanisms for each, r²SCAN+rVV10 was off by 0.33 eV on average (15% of their mean size), and too high in 4. On the same structures the error was 0.34 eV (15%) in HSE06-D3(BJ), 0.43 eV (19%) in rev-vdW-DF2, 0.49 eV (21%) in RPBE. Of 8 differences over 0.3 eV between those cases, r²SCAN+rVV10 had the right sign in 8, and was off by 0.63 eV (39%) on average. Most of the references rest on desorption peaks with an assumed prefactor, and are uncertain by about 15%. The largest misses, on diamond, are each for one mechanism. RPBE has no dispersion term, so can put a state that dispersion binds, as it does a large adsorbed molecule, far too high. The methods' agreement is therefore also counted without it."}, {"for": ["at an atom of a step's edge and the lower terrace's nearest (Si–CH₃ and C–H)", "at two neighbouring atoms of a step's edge (Si–CH₃ and Si–H)"], "about": "Plane-wave PAW DFT on slabs in the DFT code, with no zero-point terms. A learned potential proposed the structures, r²SCAN+rVV10 converged them, and any other method is a single point on those. This sort of step missed our check against measurements. Against 6 measured barriers to the desorption of H₂ from Si, Ge and diamond, and of HCl and HBr from Ge, with zero-point terms added and the lowest of our mechanisms for each, r²SCAN+rVV10 was off by 0.33 eV on average (15% of their mean size), and too high in 4. On the same structures the error was 0.34 eV (15%) in HSE06-D3(BJ), 0.43 eV (19%) in rev-vdW-DF2, 0.49 eV (21%) in RPBE. Of 8 differences over 0.3 eV between those cases, r²SCAN+rVV10 had the right sign in 8, and was off by 0.63 eV (39%) on average. Most of the references rest on desorption peaks with an assumed prefactor, and are uncertain by about 15%. The largest misses, on diamond, are each for one mechanism. RPBE has no dispersion term, so can put a state that dispersion binds, as it does a large adsorbed molecule, far too high. The methods' agreement is therefore also counted without it. A value “on a cluster” is a hybrid's on the slab, corrected to the named method on a cluster that is cut from it, and so isn't independent of that hybrid's."}], "members": [{"member": "at an atom of a step's edge and a top atom bonded to it (Si–CH₃ and C–H)", "r²SCAN+rVV10": 2.57, "HSE06-D3(BJ)": 2.67, "rev-vdW-DF2": 2.41, "RPBE": 1.85, "ωB97M-V": 2.71}, {"member": "at an atom of a step's edge and the lower terrace's nearest (Si–CH₃ and C–H)", "note": "Its own record lists a doubt.", "r²SCAN+rVV10": 3.2, "HSE06-D3(BJ)": 3.44, "rev-vdW-DF2": 3.13, "RPBE": 2.55}, {"member": "at two neighbouring atoms of a step's edge (Si–CH₃ and Si–H)", "note": "Its own record lists a doubt. The program warned of one of its states in RPBE.", "r²SCAN+rVV10": 2.75, "HSE06-D3(BJ)": 2.95, "rev-vdW-DF2": 2.72, "RPBE": 2.1, "ωB97M-V": 3.28}], "agreement": {"margin": 0.03, "all methods but RPBE": {"on_each_member's_sign": {"agree": 3, "disagree": 0}, "on_each_pair's_order": {"agree": 3, "disagree": 0}}, "all methods": {"on_each_member's_sign": {"agree": 3, "disagree": 0}, "on_each_pair's_order": {"agree": 3, "disagree": 0}}, "HSE06-D3(BJ) against r²SCAN+rVV10": {"on_each_member's_sign": {"agree": 3, "disagree": 0}, "on_each_pair's_order": {"agree": 3, "disagree": 0}, "mean_difference": 0.18, "mean_absolute_difference_as_percent_of_the_mean_size": 6.3, "mean_absolute_difference_in_changes_between_members_as_percent_of_their_mean_size": 22.2}, "rev-vdW-DF2 against r²SCAN+rVV10": {"on_each_member's_sign": {"agree": 3, "disagree": 0}, "on_each_pair's_order": {"agree": 3, "disagree": 0}, "mean_difference": -0.0867, "mean_absolute_difference_as_percent_of_the_mean_size": 3.1, "mean_absolute_difference_in_changes_between_members_as_percent_of_their_mean_size": 20.6}, "ωB97M-V against r²SCAN+rVV10": {"on_each_member's_sign": {"agree": 2, "disagree": 0}, "on_each_pair's_order": {"agree": 1, "disagree": 0}, "mean_difference": 0.335, "mean_absolute_difference_as_percent_of_the_mean_size": 12.6, "mean_absolute_difference_in_changes_between_members_as_percent_of_their_mean_size": 216.7}, "RPBE against r²SCAN+rVV10": {"on_each_member's_sign": {"agree": 3, "disagree": 0}, "on_each_pair's_order": {"agree": 3, "disagree": 0}, "mean_difference": -0.673, "mean_absolute_difference_as_percent_of_the_mean_size": 23.7, "mean_absolute_difference_in_changes_between_members_as_percent_of_their_mean_size": 11.1}}}]}